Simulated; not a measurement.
{"formula": "NH5VSe2O7", "space_group": "P2_1/m", "property": "band gap", "method": {"name": "HSE06, without phonons or spin–orbit coupling", "program": "dft", "known_error": "In our tests on seven magnetic oxides of Ti or V, HSE06's gap was 0.9 to 2.2 eV wider than the measured one."}, "notes": ["Excitations within a partly filled d shell can absorb light far below this gap.", "Coordinates of k are in the reciprocal axes of the conventional cell.", "The remaining notes are on the crystal's structure and ground state.", "r²SCAN+U can choose the wrong magnetic order, or give one to a crystal that really has none.", "A U can give moments to a compound with one d electron that really has none, as it does the metal SrVO₃, and VO₂, whose ions really pair."], "values": {"band_gap_eV": 3.55, "gap_type": "indirect", "valence_top_at": "zone-boundary point k = (0.5, 0.5, −0.5)", "conduction_bottom_at": "zone-boundary point k = (0, 0.5, 0)", "least_direct_gap_eV": 3.7, "least_direct_gap_at": "zone-boundary point k = (0, 0.5, 0.5)", "sizes_of_the_largest_moments_within_atomic_spheres_μB": {"V": 0.72}}, "structure": {"cell": {"a": 4.008, "b": 10.526, "c": 7.909, "beta": 97.97}, "sites": [["N", "2e", 0.3563, 0.25, 0.9838], ["H", "2a", 0, 0, 0], ["H", "2e", 0.1894, 0.25, 0.8735], ["H", "2e", 0.2274, 0.25, 0.0869], ["H", "4f", 0.5049, 0.17, 0.9824], ["V", "2e", 0.9255, 0.25, 0.4553], ["Se", "4f", 0.207, 0.508, 0.3085], ["O", "2e", 0.5222, 0.25, 0.4635], ["O", "4f", 0.0414, 0.6244, 0.7285], ["O", "4f", 0.0728, 0.1174, 0.6319], ["O", "4f", 0.2094, 0.5517, 0.1006]], "relaxed_in": "r²SCAN+U (U = 1 eV on V)", "starting_structure": "a measured one from the Crystallography Open Database"}, "ground_state": {"method": "r²SCAN+U", "program": "dft", "energy_above_hull_meV_per_atom": 60, "band_gap_eV": 2.0, "magnetic_order": "antiferromagnetic"}, "run_times": {"this_property": ["HSE06 single point with band energies (32 atoms, 20 k-points, bands at 6 k-points, spin-polarised): 2.0 min on 16 vCPUs (AMD EPYC)."]}}